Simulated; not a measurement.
{"formula": "BaCoAtO6", "space_group": "P312", "property": "relaxed structure and formation energy", "method": {"name": "r²SCAN+U (U = 2.3 eV on Co)", "program": "our DFT code", "known_error": "On oxides and halides with a U in our tests, it missed measured formation enthalpies by 0.03 eV per atom and volumes by 1% on average."}, "notes": ["DFT took every step of the relaxation. No distortion of lower symmetry was looked for, except any that an order of spins or orbitals brings, so the crystal may be unstable against one.", "The values with spin–orbit coupling rest on a further run, with no atom moved. All the others leave it out. In our tests on six compounds, our DFT code and VASP differed by 0.01 eV per atom on average in the coupling's effect on the formation energy.", "The hull is built from a list of measured and predicted phases of these elements, in the same method. Most of those were relaxed by a learned potential and then loosely by DFT, which in a few left the potential's cell as it was.", "The energies of the metals with a U, and of O₂, F₂ and Cl₂, each have a shift that is fitted to measured formation enthalpies.", "Our list of phases has no other structure of this formula, so none was compared.", "Nearly all the compounds of At from which the hull is built are copies of like elements' compounds, so a missing competing phase is likelier than usual.", "Spin–orbit coupling, left out unless a result names it, is strong in At. In our r²SCAN tests it raised four astatides' formation energies by 0.2 eV per At atom, lowered KAtF₄'s by as much, and narrowed the astatides' gaps by up to 0.9 eV.", "Astatine has no stable isotope, so this crystal is radioactive.", "In a compound of low-spin Fe, Co or Ni without moments, the gap in r²SCAN+U can be too wide as well as too narrow."], "structure": {"cell": {"a": 5.171, "c": 5.881}, "sites": [["Ba", "1a", 0, 0, 0], ["Co", "1d", "1/3", "2/3", 0.5], ["At", "1f", "2/3", "1/3", 0.5], ["O", "6l", 0.3707, -0.0149, 0.688]], "relaxed_in": "r²SCAN+U (U = 2.3 eV on Co)", "before_relaxation": {"source": "a guess, made by putting other elements into another crystal's structure, with its cell estimated from like compounds, by learned potentials and a fit to DFT's volumes", "space_group": "P312", "cell": {"a": 5.24, "c": 5.793}, "sites": [["Ba", "1a", 0, 0, 0], ["Co", "1d", "1/3", "2/3", 0.5], ["At", "1f", "2/3", "1/3", 0.5], ["O", "6l", 0.3816, 0.0029, 0.6821]]}}, "values": {"formation_energy_eV_per_atom": -1.286, "energy_above_hull_meV_per_atom": 35, "band_gap_eV": 1.43, "gap_is_direct": false, "least_direct_gap_eV": 1.71, "density_g_per_cm3": 6.12, "volume_Å3_per_atom": 15.13, "magnetic_order": "none", "formation_energy_with_spin_orbit_eV_per_atom": -1.207, "band_gap_with_spin_orbit_eV": 1.44, "least_direct_gap_with_spin_orbit_eV": 1.71, "dimensions_of_bonding": 3, "is_polar": false, "nearest_neighbours_Å": {"Co–O": 1.91, "At–O": 2.01, "Ba–O": 2.68}, "neighbours": {"Ba": "6 O at 2.68 Å [BaO₆ octahedron, angles 78 to 104°]", "Co": "6 O at 1.91 Å [CoO₆ octahedron, angles 83 to 98°]", "At": "6 O at 2.01 Å", "O": "1 Co at 1.91 Å, 1 At at 2.01 Å (Co–O–At 99°) and 1 Ba at 2.68 Å"}, "lowest_mixture_of_other_formulas": [{"formula": "BaAt2O6", "space_group": "C2/c", "share_of_atoms": 0.458, "formation_energy_eV_per_atom": -1.2, "structure_is_by_analogy": true}, {"formula": "BaCo3O6", "space_group": "C2/m", "share_of_atoms": 0.37, "formation_energy_eV_per_atom": -1.607, "structure_is_by_analogy": true}, {"formula": "Ba5At2O12", "space_group": "Pnma", "share_of_atoms": 0.088, "formation_energy_eV_per_atom": -2.004, "structure_is_by_analogy": true}, {"formula": "O2", "share_of_atoms": 0.083}], "energy_above_that_mixture_meV_per_atom": 35}, "notes_on_the_results": {"notes": ["Through its 6 O, Ba shares corners with 6 Co and 6 At. Through its 6 O, Co shares edges with 3 At, and corners with 6 Ba. Through its 6 O, At shares edges with 3 Co, and corners with 6 Ba.", "The formation energy is relative to bcc Ba, Co's fitted energy, solid At₂ (a calculated form, as the solid has never been made) and O₂'s fitted energy.", "The relaxed crystal is itself among the listed phases, one built by analogy with a form of BaCoIO₆.", "This is the lowest state found from five collinear starts. With the two compared states relaxed and with the full k-points, this state lies 381 meV per Co below parallel spins. Of the final runs with clear moments, the lowest is antiferromagnetic, with moments of up to 3.0 μB, and lies 363 meV per Co above the ground state.", "Occupations of the d shells' natural orbitals, out of 1 for each spin, with U = 2.3 eV on Co: Co, 0.98 × 2, 0.97, 0.34 × 2 in both spins.", "A run that starts from free atoms' orbitals, with high parallel spins, ends instead in another insulating state with moments of 3.0 μB. Before DFT's relaxation, which may have begun from a structure that a learned potential had relaxed, that lies 38 meV per atom above the lowest state that a search of the orbitals finds.", "The band gap is indirect, from a point near k = (0.34, 0.33, 0.03) to Γ. The least direct gap lies at a point near k = (0.34, 0.33, 0.08). Here k is in the reciprocal axes of the conventional cell."]}, "run_times": {"relaxation_and_ground_state": ["Our DFT code, r²SCAN+U single point, 14 runs: from 12 s (9 atoms, 4×4×4 k-mesh, light settings) to 1.9 min (9 atoms, 180 k-points, spin-polarised, light settings) on 4 vCPUs (Intel Xeon), summing to 13 min.", "Our DFT code, r²SCAN+U single point, 3 runs (18 atoms, spin-polarised): from 24 s (90 k-points, light settings) to 76 s (128 k-points) on 16 vCPUs (Intel Xeon), summing to 2.1 min.", "Our DFT code, r²SCAN+U search for the lowest filling of the orbitals, 2 runs (9 atoms, 3×3×3 k-mesh, spin-polarised, light settings): 95 s to 5.4 min each on 4 vCPUs.", "Our DFT code, r²SCAN+U relaxation, 6 runs (spin-polarised): from 50 s (9 atoms, 300 k-points, 2 steps) to 5.8 min (18 atoms, 72 k-points, 19 steps) on 16 vCPUs (Intel Xeon), summing to 14 min.", "Our DFT code, r²SCAN+U single point with band energies, 3 runs (9 atoms, 7×7×7 k-mesh): from 39 s (bands at 42 k-points) to 57 s (bands at 67 k-points) on 4 vCPUs (Intel Xeon), summing to 2.4 min.", "Our DFT code, r²SCAN+U+SOC single point with band energies (9 atoms, 4×4×4 k-mesh, bands at 12 k-points): 91 s on 4 vCPUs (Intel Xeon).", "Together these used 6.0 vCPU-hours."]}}